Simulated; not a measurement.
{"series": "NH3* → NH2* + H* on Ir(111)", "what_changes": "the layer that covers the face", "about": "These values are gathered from the members' own records, and the series may have further members that aren't given here. A pair of members is compared in the methods that have both. The methods disagree on it if two put it in opposite orders, each by more than any stated margin, and it's otherwise too close to tell if one is within that margin. Signs are counted likewise. A percentage is null where the mean size is within the margin. Agreement between methods doesn't show that they're right.", "quantities": [{"quantity": "the top above the free molecule, in eV", "methods_and_checks": ["Plane-wave PAW DFT. rev-vdW-DF2 made the structures and vibrations, from starts that learned potentials proposed, and r²SCAN+rVV10, optB88-vdW and RPBE are single points on those structures. optB88-vdW is close kin to rev-vdW-DF2, so their agreement shows little. RPBE has no dispersion, so it binds large fragments too weakly, to the slab and to each other. A star marks what is adsorbed. Energies are electronic, with no zero-point energy unless they say so. PET-MAD ran with D3 dispersion. A covered cell keeps its whole layer, and no barrier to getting through that is counted. Against 15 barriers of small molecules on Ru, Rh, Ir and NiAl, derived from measurements (three are those of functionals that match molecular beams, one of them RPBE), the mean absolute error was 0.41 eV (46% of the mean size) in rev-vdW-DF2, 0.50 (55%) in r²SCAN+rVV10, 0.35 (39%) in optB88-vdW and 0.16 (18%) in RPBE. On average rev-vdW-DF2 put the 7 from the gas 0.56 eV (77%) too low, the 5 splittings on the surface 0.29 eV (31%) too low and the 3 recombinations 0.28 eV (22%) too high. In rev-vdW-DF2, 29 differences between them of over 0.2 eV (0.87 on average) were 58% off, and 86% had the right sign. So rev-vdW-DF2 missed our pass mark (0.2 eV and 25%, with differences under 50% off and 85% right in sign). RPBE met it. Trends between faces are barely tested. No measured case had a halogen, a precursor or a large ligand, or was on Mo or a silicide. That check is of clean faces. Among spectators only two values were checked, water's binding among O on Ru and CO's barrier to burning among O on Rh (with 0.44 of a layer, against the measured 0.5), and the mean absolute error was 0.18 eV (20% of the mean size) in rev-vdW-DF2, 0.33 (37%) in r²SCAN+rVV10, 0.18 (21%) in optB88-vdW and 0.27 (30%) in RPBE. These are too few for a pass."], "members": [{"member": "none", "rev-vdW-DF2": 0.01, "r²SCAN+rVV10": -0.07, "optB88-vdW": 0.05, "RPBE": 0.64}, {"member": "(Cp)*, 2 in the cell, or 1.2 a nm² (Cp is cyclopentadienyl, C5H5)", "note": "Its own record lists doubts.", "rev-vdW-DF2": 0.2, "r²SCAN+rVV10": 0.13, "optB88-vdW": 0.23, "RPBE": 0.8}, {"member": "(EtCp)*, 2 in the cell, or 1.2 a nm² (EtCp is ethylcyclopentadienyl, C7H9)", "note": "Its own record lists doubts.", "rev-vdW-DF2": 0.16, "r²SCAN+rVV10": 0.09, "optB88-vdW": 0.19, "RPBE": 0.79}, {"member": "(MeCp)*, 2 in the cell, or 1.2 a nm² (MeCp is methylcyclopentadienyl, C6H7)", "note": "Its own record lists doubts.", "rev-vdW-DF2": 0.16, "r²SCAN+rVV10": 0.09, "optB88-vdW": 0.19, "RPBE": 0.79}, {"member": "(Cp)*, 3 in the cell, or 1.9 a nm² (Cp is cyclopentadienyl, C5H5)", "note": "Its own record lists doubts. ", "rev-vdW-DF2": 0.19, "r²SCAN+rVV10": 0.11, "optB88-vdW": 0.21, "RPBE": 0.9}, {"member": "(EtCp)*, 3 in the cell, or 1.9 a nm² (EtCp is ethylcyclopentadienyl, C7H9)", "note": "Its own record lists doubts.", "rev-vdW-DF2": 0.28, "r²SCAN+rVV10": 0.18, "optB88-vdW": 0.3, "RPBE": 1.2}, {"member": "(MeCp)*, 3 in the cell, or 1.9 a nm² (MeCp is methylcyclopentadienyl, C6H7)", "note": "Its own record lists doubts.", "rev-vdW-DF2": 0.2, "r²SCAN+rVV10": 0.13, "optB88-vdW": 0.21, "RPBE": 0.91}, {"member": "acac*, 3 in the cell, or 1.9 a nm² (acac is acetylacetonate, C5H7O2)", "note": "Its own record lists doubts.", "rev-vdW-DF2": -0.06, "r²SCAN+rVV10": -0.16, "optB88-vdW": -0.04, "RPBE": 0.76}, {"member": "hfac*, 3 in the cell, or 1.9 a nm² (hfac is hexafluoroacetylacetonate, C5HO2F6)", "note": "Its own record lists doubts.", "rev-vdW-DF2": 0.09, "r²SCAN+rVV10": -0.02, "optB88-vdW": 0.09, "RPBE": 0.87}, {"member": "CH2CHCH2*, 2 in the cell, or 1.9 a nm²", "note": "Its own record lists doubts.", "rev-vdW-DF2": 0.22, "r²SCAN+rVV10": 0.15, "optB88-vdW": 0.23, "RPBE": 0.84}, {"member": "Me-amd*, 4 in the cell, or 2.5 a nm² (Me-amd is N,N'-dimethylacetamidinate, C4H9N2)", "note": "Its own record lists doubts.", "rev-vdW-DF2": 0.25, "r²SCAN+rVV10": 0.19, "optB88-vdW": 0.26, "RPBE": 0.91}, {"member": "CH2CHCH2*, 3 in the cell, or 2.9 a nm²", "rev-vdW-DF2": 0.33, "r²SCAN+rVV10": 0.24, "optB88-vdW": 0.41, "RPBE": 1.26}, {"member": "PF3*, 3 in the cell, or 2.9 a nm²", "note": "Its own record lists doubts.", "rev-vdW-DF2": 0.02, "r²SCAN+rVV10": -0.03, "optB88-vdW": 0.04, "RPBE": 0.69}, {"member": "acac*, 5 in the cell, or 3.1 a nm² (acac is acetylacetonate, C5H7O2)", "note": "Its own record lists doubts. ", "r²SCAN+rVV10": 0.3, "optB88-vdW": 0.48, "RPBE": 1.47}, {"member": "NH*, 6 in the cell, or 5.8 a nm²", "rev-vdW-DF2": 0.39, "r²SCAN+rVV10": 0.28, "optB88-vdW": 0.45, "RPBE": 1.05}, {"member": "CO*, 8 in the cell, or 7.8 a nm²", "note": "Its own record lists doubts. ", "rev-vdW-DF2": 0.48, "r²SCAN+rVV10": 0.37, "optB88-vdW": 0.51, "RPBE": 1.42}, {"member": "Cl*, 8 in the cell, or 7.8 a nm²", "note": "Its own record lists doubts. ", "rev-vdW-DF2": 0.42, "r²SCAN+rVV10": 0.34, "optB88-vdW": 0.43, "RPBE": 1.26}, {"member": "F*, 8 in the cell, or 7.8 a nm²", "note": "Its own record lists doubts.", "rev-vdW-DF2": -0.6, "r²SCAN+rVV10": -0.73, "optB88-vdW": -0.57, "RPBE": 0.18}, {"member": "NH*, 8 in the cell, or 7.8 a nm²", "note": "Its own record lists doubts. ", "r²SCAN+rVV10": 0.34, "optB88-vdW": 0.61, "RPBE": 1.37}, {"member": "O*, 10 in the cell, or 9.7 a nm²", "note": "Its own record lists doubts. ", "rev-vdW-DF2": 0.69, "r²SCAN+rVV10": 0.54, "optB88-vdW": 0.75, "RPBE": 1.43}, {"member": "F*, 14 in the cell, or 13.6 a nm²", "note": "Its own record lists doubts.", "rev-vdW-DF2": -0.84, "r²SCAN+rVV10": -0.99, "optB88-vdW": -0.79, "RPBE": 0.16}]}]}